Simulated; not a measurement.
{"formula": "NiRh2Sn6", "space_group": "P2_1/c", "property": "orbital make-up of the electronic states", "method": {"name": "r²SCAN, with Löwdin's projections of the states", "program": "our DFT code", "known_error": "In our tests on 61 crystals, our DFT code and VASP agreed within 0.05 eV on a centre and 1 point on a share nine times in ten, but another choice of orbitals often changes a share by 10 to 60% of itself, and typically moves a centre by 0.1 eV, or by 0.3 for an early metal's d and 0.7 for a metal's p."}, "notes": ["Our DFT code projects the states on free atoms' orbitals, made orthogonal by Löwdin's method, and our own script averages over energy, so counts and shares are approximate.", "A shell's centre is the mean energy of the middle 80% of its filled states, over all its element's atoms, and its marks are the means around their 10% and 90% points. Its count includes its share of the bonds, so a formally empty shell has one too.", "Energies are from the Fermi level, and states are counted down to −12 eV, or −17 for Sn 5s and Sn 5p. A shell may have gaps between its marks, so its centre is a mean and needn't be a level. Weight in a distant band can pull a mark far out, and the centre too.", "Densities of states are of both spins, and are converged to about 5%, except beside narrow peaks and in dips. Those at the Fermi level are averaged over about 0.1 eV, so beside a steep edge they take in its tail.", "The rest of the states lies in shells that aren't named, such as most elements' outer s, or in no orbital, as between the atoms. Most metals' empty p shells aren't projected on, so their neighbours' counts and shares take in part of that weight.", "These states are calculated without spin–orbit coupling, which would split Sn 5p."], "structure": {"cell": {"a": 6.736, "b": 6.569, "c": 10.343, "beta": 126.85}, "sites": [["Ni", "2a", 0, 0, 0], ["Rh", "4e", 0.2236, 0.1667, 0.7408], ["Sn", "4e", 0.0843, 0.1619, 0.4236], ["Sn", "4e", 0.2937, 0.6622, 0.4426], ["Sn", "4e", 0.4119, 0.5333, 0.7752]], "relaxed_in": "r²SCAN", "starting_structure": "a calculated one from the Alexandria database"}, "values": {"filled_shells": {"Ni 3d": {"electrons_per_atom": 8.9, "centre_eV": -2.12, "lower_mark_eV": -3.4, "upper_mark_eV": -1.2}, "Rh 4d": {"electrons_per_atom": 8.5, "centre_eV": -2.58, "lower_mark_eV": -4.5, "upper_mark_eV": -1.1}, "Sn 5s": {"electrons_per_atom": 1.5, "centre_eV": -7.31, "lower_mark_eV": -10.2, "upper_mark_eV": -2.3}, "Sn 5p": {"electrons_per_atom": 2.5, "centre_eV": -3.55, "lower_mark_eV": -8.3, "upper_mark_eV": -0.8}}, "states_at_the_fermi_level_per_eV_per_atom": 0.36, "mean_states_per_eV_per_atom_in_ranges_from_the_fermi_level": {"−1.5 to 0 eV": 0.6, "−0.3 to 0 eV": 0.39, "0 to 0.3 eV": 0.35, "0 to 1.5 eV": 0.39}, "shares_at_the_fermi_level_percent": {"Sn 5p": 49, "Rh 4d": 24, "Sn 5s": 12, "Ni 3d": 10, "the rest": 5}, "states_at_the_fermi_level_per_eV_per_atom_of_its_element": {"Ni 3d": 0.34, "Rh 4d": 0.38, "Sn 5s": 0.064, "Sn 5p": 0.27}}, "ground_state": {"method": "r²SCAN", "program": "our DFT code", "energy_above_hull_meV_per_atom": 111, "magnetic_order": "none"}, "notes_on_the_results": {"notes": ["Within 1.5 eV of the Fermi level the density of states, per eV and atom and averaged over about 0.1 eV, is highest (1.14) at the lower end of that range. Within 1.5 eV of the Fermi level it is lowest (0.33) at +0.15 eV."]}, "run_times": {"this_property": ["Our DFT code, r²SCAN single point with density of states (18 atoms, 180 k-points, 800-point k-mesh for the density of states): 2.6 min on 16 vCPUs (Intel Xeon)."]}}